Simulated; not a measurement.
{"formula": "Ti7O13", "space_group": "P-1", "property": "band gap", "method": {"name": "HSE06, without phonons or spin–orbit coupling", "program": "dft", "known_error": "In our tests on seven magnetic oxides of Ti or V, HSE06's gap was 0.9 to 2.2 eV wider than the measured one."}, "notes": ["The least direct gap is taken within one spin.", "HSE06's band edges were sought on its k-mesh, at points where the ground state's bands lie at or near their edges, and where its own levels pointed to a narrower gap. So a place that symmetry doesn't fix is usually taken from those bands, and is only rough.", "HSE06 can hold up moments and open a false gap in a compound that is really a metal, as many with one d electron or a mixed valence are.", "Coordinates of k are in the reciprocal axes of the conventional cell.", "The remaining notes are on the crystal's structure and ground state.", "r²SCAN+U can choose the wrong magnetic order, or give one to a crystal that really has none.", "A U can give moments to a compound with one d electron that really has none, as it does the metal SrVO₃, and VO₂, whose ions really pair."], "caution": "The crystal's structure or ground state is in some doubt; see the notes after the results.", "values": {"band_gap_eV": 1.19, "gap_type": "indirect", "valence_top_at": "near k = (0.2, 0.49, 0.25)", "conduction_bottom_at": "zone-boundary point k = (0.5, 0, 0)", "least_direct_gap_eV": 1.35, "least_direct_gap_at": "zone-boundary point k = (0.5, 0, 0)", "sizes_of_the_largest_moments_within_atomic_spheres_μB": {"Ti": 0.61}}, "structure": {"cell": {"a": 5.586, "b": 7.147, "c": 11.329, "alpha": 83.6, "beta": 89.4, "gamma": 71.47}, "sites": [["Ti", "1a", 0, 0, 0], ["Ti", "1c", 0, 0.5, 0], ["Ti", "2i", 0.2062, 0.2871, 0.5573], ["Ti", "2i", 0.2132, 0.7856, 0.5538], ["Ti", "2i", 0.2094, 0.4918, 0.2948], ["Ti", "2i", 0.2149, 0.9963, 0.292], ["Ti", "2i", 0.3902, 0.2595, 0.8536], ["Ti", "2i", 0.3901, 0.7607, 0.8574], ["O", "2i", 0.0406, 0.4186, 0.8274], ["O", "2i", 0.0467, 0.5775, 0.5909], ["O", "2i", 0.1184, 0.7256, 0.9443], ["O", "2i", 0.1319, 0.7357, 0.3773], ["O", "2i", 0.149, 0.8674, 0.7054], ["O", "2i", 0.2031, 0.0415, 0.4697], ["O", "2i", 0.2418, 0.9047, 0.1419], ["O", "2i", 0.291, 0.0273, 0.8944], ["O", "2i", 0.3153, 0.217, 0.2487], ["O", "2i", 0.3725, 0.3261, 0.011], ["O", "2i", 0.4373, 0.1845, 0.6858], ["O", "2i", 0.4528, 0.3464, 0.44], ["O", "2i", 0.5083, 0.4955, 0.7955]], "relaxed_in": "r²SCAN+U (U = 1.4 eV on Ti)", "starting_structure": "a measured one from the Crystallography Open Database"}, "ground_state": {"method": "r²SCAN+U", "program": "dft", "energy_above_hull_meV_per_atom": 1, "band_gap_eV": 0.54, "magnetic_order": "ferrimagnetic", "kind_of_order_is_decided_in_this_method": false}, "notes_on_the_results": {"notes": ["Both edges belong to the majority spin.", "The remaining notes are on the crystal's structure and ground state.", "The magnetic order is undecided, since the lowest states are too close to rank with confidence."]}, "run_times": {"this_property": ["HSE06 single point with band energies (40 atoms, 18 k-points, bands at 5 k-points, spin-polarised): 17 min on 16 vCPUs (AMD EPYC)."]}}